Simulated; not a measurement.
{"material": "LaRe2Si2", "space_group": "Imma (74)", "method": "Plane-wave PAW DFT in our DFT code, on a perfect, fully ordered crystal, which may really be disordered, or stable only at another pressure or temperature. The main method, r²SCAN, relaxed it at 0 K within its space group, and searched its primitive cell for a lower electronic or magnetic state. Its Fermi surface is in r²SCAN, PBEsol, LAK (the meta-GGA of Lebeda, Aschebrock and Kümmel), HSE06 and r²SCAN with spin–orbit coupling, all from that structure and any moments, with no further search. Spin–orbit coupling is left out unless it's named. The interpolated bands were cut into sheets at a row of energies, for a thermal mean at 295 K, and Chambers's formula was summed over the electrons' semiclassical orbits on them, without magnetic breakdown. Except in any section on phonons, the scattering isn't calculated. Every state is assumed to have either the same mean free path λ or the same relaxation time, whose size then cancels from the weak-field Hall coefficient. In r²SCAN with spin–orbit coupling the sheets are the program's coarser ones, since the run with the usual ones failed. The Hall tensors for assumed scattering in r²SCAN with spin–orbit coupling, at 295 K, and any bands' parts of them, come instead from further runs, in which our own code summed the weak-field limit of Chambers's formula over the sheets' triangles, with no orbits. Those sheets were cut at the usual accuracy. In r²SCAN with spin–orbit coupling that sum took a denser row of energies, since its terms change sharply with energy.", "definitions": "The Hall tensor R is that of E = (R B) × J, and is negative for electrons. Its mean is a third of its trace. The Hall density is 1/|eR|, from that mean, and counts the carriers only for a single round pocket. ρλ is the resistivity times an equal path, and its mean is that of the mean conductivity. The Hall mobility is the size of the mean R over the mean resistivity, so in an anisotropic metal it mixes directions. It's left out where the anisotropy is extreme, or puts it above the mobility for every choice of axes. The ballistic conductance is per area of the named plane. x lies along a, y in the plane of a and b, and z at right angles to both.", "tests": "Our tests, as shares of a Hall tensor's largest component (or of 0.5e-10 m³/C, if that is more), for assumed scattering: in the main method, finer meshes and sheets moved about 4,000 metals' tensors at 0 K by a median 0.3%, about one in 100 by over 10%, and the worst by 56%. Our own sum over the triangles stands in for the orbits where the usual sheets failed, where ρλ differs over tenfold between directions, or where the tensors at 0 and 295 K lie very far apart. In PBEsol, VASP with BoltzTraP2 repeated 131 cells of up to 8 atoms within a median 2.5% for equal paths and 5% for equal times, though a tenth were over about 20% off, and the worst 73%. The finer settings moved the mean transverse magnetoresistance at 100 T nm by a median 0.3% of itself and up to 20%, where it's over 0.001%. HSE06's k-mesh is twice as coarse as the others', and neither it nor the phonons' meshes were tested.", "lab_check": "Our Hall coefficients missed their lab check, which was fixed beforehand for equal paths. In 15 nonmagnetic compounds at room temperature, two of them silicides and none an aluminide, the main method's differed from the measured ones by a median 59%, with one sign wrong, and 5 of 14 elements' signs were wrong too. For equal times the compounds' differed by 57%, with no sign wrong. With the phonons' own scattering they differed by 39%, with no sign wrong, in the 14 that gave a value. Most of the measurements are of films or were read off figures, and three doubtful ones were left out. Other studies of three of our worst misses, which we looked for only afterwards, differ from those used by up to tenfold and lie nearer to ours, so these figures may overstate our errors up to twofold.", "doubts": ["Some of these results are doubtful; see the notes after them."], "with_the_phonons'_scattering": "Its phonons weren't calculated, so its stability is unchecked too.", "Hall_coefficient_at_295_K_for_assumed_scattering_1e-10_m3_C": {"r²SCAN": {"equal_mean_free_paths": {"field along a": -1.6, "field along b": 1.18, "field along c": 0.233, "mean": -0.064}, "equal_relaxation_times": {"field along a": -3.35, "field along b": -3.92, "field along c": 1.93, "mean": -1.78}}, "PBEsol": {"equal_mean_free_paths": {"field along a": -1.65, "field along b": 1.28, "field along c": 0.245, "mean": -0.042}, "equal_relaxation_times": {"field along a": -2.65, "field along b": -4.6, "field along c": 1.91, "mean": -1.78}}, "LAK": {"equal_mean_free_paths": {"field along a": -6.07, "field along b": 3.61, "field along c": -0.772, "mean": -1.08}, "equal_relaxation_times": {"field along a": -5.69, "field along b": -1.8, "field along c": 1.92, "mean": -1.85}}, "HSE06": {"equal_mean_free_paths": {"field along a": -8.84, "field along b": 4.71, "field along c": -1.27, "mean": -1.8}, "equal_relaxation_times": {"field along a": -7.43, "field along b": -0.962, "field along c": 1.78, "mean": -2.21}}, "r²SCAN with spin–orbit coupling": {"equal_mean_free_paths": {"field along a": 0.827, "field along b": 1.77, "field along c": -2.17, "mean": 0.145}, "equal_relaxation_times": {"field along a": 0.787, "field along b": -1.93, "field along c": 2.19, "mean": 0.35}}}, "its_mean_for_equal_paths": {"sign": "The methods disagree on its sign.", "range_across_methods_1e-10_m3_C": 1.95, "as_percent_of_their_mean_size": 310.0}, "from_that_mean": {"LAK": {"sign": "as of electrons", "Hall_density_1e22_per_cm3": 5.8, "Hall_density_per_atom": 1.08, "Hall_mobility_for_each_nm_of_path_cm2_V_s": 0.324}, "HSE06": {"sign": "as of electrons", "Hall_density_1e22_per_cm3": 3.47, "Hall_density_per_atom": 0.643, "Hall_mobility_for_each_nm_of_path_cm2_V_s": 0.534}}, "by_band_in_r²SCAN_for_equal_paths": {"about": "The bands near the Fermi level, upwards in energy, but for those with next to no part. Two that a screw axis sticks together on a face of the zone count as one.", "bands": [{"percent_of_the_conductivity": 43.8, "part_of_the_mean_Hall_coefficient_1e-10_m3_C": 7.42}, {"percent_of_the_conductivity": 56.1, "part_of_the_mean_Hall_coefficient_1e-10_m3_C": -7.4}, {"percent_of_the_conductivity": 0.1, "part_of_the_mean_Hall_coefficient_1e-10_m3_C": -0.09}]}, "magnetoresistance": {"about": "The rise of the resistivity in a field, in % and to no finer than 0.001, for equal paths. It depends only on the field times the path. A mean is over fields and currents along x, y and z. These values have no lab check.", "transverse_mean": {"r²SCAN": {"100 T nm": 1.8, "1000 T nm": 59.0}, "PBEsol": {"100 T nm": 1.8, "1000 T nm": 58.0}, "LAK": {"100 T nm": 1.9, "1000 T nm": 57.0}, "HSE06": {"100 T nm": 1.8, "1000 T nm": 52.0}, "r²SCAN with spin–orbit coupling": {"100 T nm": 1.6, "1000 T nm": 57.0}}, "longitudinal_mean": {"r²SCAN": {"100 T nm": 0.82, "1000 T nm": 18.0}, "PBEsol": {"100 T nm": 0.79, "1000 T nm": 18.0}, "LAK": {"100 T nm": 0.91, "1000 T nm": 19.0}, "HSE06": {"100 T nm": 0.86, "1000 T nm": 19.0}, "r²SCAN with spin–orbit coupling": {"100 T nm": 0.67, "1000 T nm": 17.0}}, "in_r²SCAN_at_100_T_nm": {"field along x": {"current along x": 0.4, "current along y": 0.5, "current along z": 2.4}, "field along y": {"current along x": 1.2, "current along y": 0.46, "current along z": 3.4}, "field along z": {"current along x": 1.9, "current along y": 1.5, "current along z": 1.6}}}, "Fermi_surface": {"r²SCAN": {"rho_lambda_1e-16_ohm_m2": {"along a": 21.9, "along b": 27.4, "along c": 104.0, "mean": 32.7}, "mean_speed_1e5_m_s": 4.14, "ballistic_conductance_1e15_S_m2": {"(001)": 0.0983, "(100)": 0.289, "(010)": 0.253, "(110)": 0.275, "(101)": 0.287, "(011)": 0.249, "(111)": 0.273}}, "PBEsol": {"rho_lambda_1e-16_ohm_m2": {"along a": 21.9, "along b": 26.9, "along c": 99.2, "mean": 32.3}, "mean_speed_1e5_m_s": 3.89, "ballistic_conductance_1e15_S_m2": {"(001)": 0.102, "(100)": 0.29, "(010)": 0.258, "(110)": 0.278, "(101)": 0.287, "(011)": 0.254, "(111)": 0.276}}, "LAK": {"rho_lambda_1e-16_ohm_m2": {"along a": 21.1, "along b": 29.1, "along c": 114.0, "mean": 33.2}, "mean_speed_1e5_m_s": 4.28, "ballistic_conductance_1e15_S_m2": {"(001)": 0.0928, "(100)": 0.296, "(010)": 0.242, "(110)": 0.273, "(101)": 0.293, "(011)": 0.238, "(111)": 0.271}}, "HSE06": {"rho_lambda_1e-16_ohm_m2": {"along a": 20.9, "along b": 29.7, "along c": 131.0, "mean": 33.7}, "mean_speed_1e5_m_s": 5.06, "ballistic_conductance_1e15_S_m2": {"(001)": 0.0839, "(100)": 0.297, "(010)": 0.239, "(110)": 0.271, "(101)": 0.293, "(011)": 0.234, "(111)": 0.269}}, "r²SCAN with spin–orbit coupling": {"rho_lambda_1e-16_ohm_m2": {"along a": 22.6, "along b": 28.9, "along c": 120.0, "mean": 34.4}, "mean_speed_1e5_m_s": 3.93, "ballistic_conductance_1e15_S_m2": {"(001)": 0.0875, "(100)": 0.28, "(010)": 0.242, "(110)": 0.263, "(101)": 0.277, "(011)": 0.238, "(111)": 0.261}}}, "at_0_K": {"Hall_coefficient_1e-10_m3_C": {"r²SCAN": {"equal_mean_free_paths": {"field along a": -3.46, "field along b": -0.205, "field along c": -0.412, "mean": -1.36}, "equal_relaxation_times": {"field along a": -4.92, "field along b": -6.12, "field along c": 1.39, "mean": -3.22}}}, "largest_change_of_a_component_with_finer_meshes_and_sheets_in_r²SCAN": {"equal_mean_free_paths": {"1e-10_m3_C": 0.02, "percent_of_the_largest_component": 0.6}, "equal_relaxation_times": {"1e-10_m3_C": 0.03, "percent_of_the_largest_component": 0.5}}}, "copper_calculated_likewise": {"Hall_coefficient_at_295_K_1e-10_m3_C": {"with_the_phonons'_scattering": {"r²SCAN": -0.399, "PBEsol": -0.389, "RPBE": -0.477}, "equal_mean_free_paths": {"r²SCAN": -0.357, "PBEsol": -0.358, "LAK": -0.35, "HSE06": -0.375}, "equal_relaxation_times": {"r²SCAN": -0.452, "PBEsol": -0.453, "LAK": -0.444, "HSE06": -0.472}}, "transverse_magnetoresistance_at_100_T_nm_percent": {"r²SCAN": 0.027, "PBEsol": 0.027, "LAK": 0.027, "HSE06": 0.028}}, "structure_in_r²SCAN": {"conventional_cell": {"lengths_A": [4.1536, 4.248, 21.0104], "angles_deg": [90.0, 90.0, 90.0]}, "primitive_vectors_A": [[-2.0768, 2.124, 10.5052], [2.0768, -2.124, 10.5052], [2.0768, 2.124, -10.5052]], "fractional_sites": [["La", 0.4124, 0.1624, 0.25], ["La", 0.5876, 0.8376, 0.75], ["Re", 0.712, 0.462, 0.25], ["Re", 0.288, 0.538, 0.75], ["Re", 0.215, 0.965, 0.25], ["Re", 0.785, 0.035, 0.75], ["Si", 0.8526, 0.6026, 0.25], ["Si", 0.1474, 0.3974, 0.75], ["Si", 0.9714, 0.7214, 0.25], ["Si", 0.0286, 0.2786, 0.75]]}, "notes_on_the_results": {"doubts": ["In HSE06 the program warned of a possible lower state, with a gap or unpaired spins, though true metals can get that warning too. None was searched for.", "For a field along at least one axis, the Hall coefficient's sign depends on the scattering.", "In r²SCAN its bands' parts of the mean Hall coefficient for equal paths nearly cancel, so unequal scattering could change even its sign.", "In r²SCAN its ρλ differs 4.7-fold between directions, so a polycrystal's Hall coefficient can lie far from this mean."]}, "run_times": ["relaxation of the crystal in our DFT code, with no result as it ran out of memory: 1,145 s on 32 vCPUs (Intel Xeon).", "r²SCAN relaxation of the crystal, with a search for lower electronic states, in our DFT code (10 atoms): 178 s on one H100.", "r²SCAN Fermi sheets at 295 K, with their orbits in a magnetic field, in our DFT code (10 atoms): 408 s on 16 vCPUs (Intel Xeon).", "r²SCAN Fermi sheets at 0 K, with their orbits in a magnetic field, in our DFT code, 2 runs (10 atoms): 90 to 534 s each on 16 vCPUs (Intel Xeon).", "PBEsol Fermi sheets at 295 K, with their orbits in a magnetic field, in our DFT code (10 atoms): 167 s on 16 vCPUs (AMD EPYC).", "LAK Fermi sheets at 295 K, with their orbits in a magnetic field, in our DFT code (10 atoms): 238 s on 16 vCPUs (Intel Xeon).", "HSE06 Fermi sheets at 295 K, with their orbits in a magnetic field, in our DFT code (10 atoms): 711 s on 16 vCPUs (Intel Xeon).", "r²SCAN with spin–orbit coupling Fermi sheets at 295 K, with their orbits in a magnetic field, in our DFT code, in which at least one calculation stopped for want of memory, 2 runs: 171 to 491 s each on 16 vCPUs (AMD EPYC, Intel Xeon).", "r²SCAN with spin–orbit coupling Fermi sheets at 295 K, with their orbits in a magnetic field, in our DFT code (10 atoms): 204 s on 32 vCPUs (AMD EPYC 9755).", "r²SCAN with spin–orbit coupling Fermi sheets at 295 K, for the sum over their triangles, in our DFT code, in which at least one calculation stopped for want of memory, 2 runs: 221 to 294 s each on 16 vCPUs (AMD EPYC, Intel Xeon).", "r²SCAN with spin–orbit coupling Fermi sheets at 295 K, for the sum over their triangles, in our DFT code, 2 runs (10 atoms): 539 to 860 s each on 32 vCPUs (AMD EPYC)."]}